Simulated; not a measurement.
{"formula": "LaZr3F15", "space_group": "R3m", "property": "band gap under pressure", "method": {"name": "r²SCAN, from cells of slightly less and more volume with the shape and atoms relaxed, at 0 K", "program": "dft", "known_error": "In our tests of r²SCAN on nine mostly stiff crystals without moments, the gap's dE/d ln V was on average 1.0 eV from the measured one and its dE/dP 7 meV per GPa, though a soft crystal's error per GPa can be many times that."}, "notes": ["The remaining notes are on the crystal's structure and ground state.", "The gap of a halide in r²SCAN is typically 25 to 35% too narrow, by our tests."], "caution": "Some of these results are doubtful; see the notes after them.", "values": {"gap_slope_with_pressure_meV_per_GPa": 64.8, "gap_slope_with_log_volume_eV": -4.85, "least_direct_gap_slope_with_log_volume_eV": -4.41, "hydrostatic_bulk_modulus_GPa": 74.8}, "structure": {"cell": {"a": 12.407, "c": 6.213}, "sites": [["La", "3a", 0, 0, 0.0217], ["Zr", "9b", 0.1442, 0.8558, 0.5161], ["F", "9b", 0.0741, 0.9259, 0.3107], ["F", "9b", 0.0801, 0.9199, 0.755], ["F", "9b", 0.2189, 0.7811, 0.7028], ["F", "18c", 0.0802, 0.3746, 0.2954]], "relaxed_in": "r²SCAN", "starting_structure": "a calculated one from the Open Quantum Materials Database"}, "ground_state": {"method": "r²SCAN", "program": "dft", "energy_above_hull_meV_per_atom": 23, "band_gap_eV": 6.7, "magnetic_order": "none"}, "notes_on_the_results": {"notes": ["With 2% less and more volume (steps of 0.02 in ln V), and the shape and atoms relaxed, the pressure changes by +1.49 and −1.50 GPa, which is a bulk modulus of 74.8 GPa. Each 1% of volume changes a by 0.27% and c by 0.46%.", "The r²SCAN gap changes by +93 meV when squeezed and by −101 meV when stretched, so dE/d ln V is −4.85 eV and dE/dP is 64.8 meV per GPa.", "The least direct gap changes by +86 meV when squeezed and by −91 meV when stretched, so its dE/d ln V is −4.41 eV and its dE/dP is 59.0 meV per GPa.", "Its elastic constants didn't settle whether the structure is mechanically stable, and these results are for it with its symmetry kept."]}, "run_times": {"this_property": ["r²SCAN relaxation in a fixed cell, 7 runs (19 atoms, 135 k-points): from 15 s (2 steps) to 23 s (6 steps) on 16 vCPUs (AMD EPYC), summing to 2.1 min.", "r²SCAN single point with band energies, 3 runs (19 atoms, bands at 27 k-points): from 22 s (54 k-points) to 25 s (32 k-points) on 4 vCPUs (AMD EPYC), summing to 71 s.", "Together these used 38 vCPU-minutes."]}}